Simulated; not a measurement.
{"formula": "CsCl2", "space_group": "I4/mmm", "property": "orbital make-up of the electronic states", "method": {"name": "r²SCAN+rVV10, with Löwdin's projections of the states", "program": "our DFT code", "known_error": "In our tests on 61 crystals, our DFT code and VASP agreed within 0.05 eV on a centre and 1 point on a share nine times in ten, but another choice of orbitals often changes a share by 10 to 60% of itself, and typically moves a centre by 0.1 eV, or by 0.3 for an early metal's d and 0.7 for a metal's p."}, "notes": ["Our DFT code projects the states on free atoms' orbitals, made orthogonal by Löwdin's method, and our own script averages over energy, so counts and shares are approximate.", "A shell's centre is the mean energy of the middle 80% of its filled states, over all its element's atoms, and its marks are the means around their 10% and 90% points. Its count includes its share of the bonds, so a formally empty shell has one too.", "Energies are from the valence-band top, and states are counted down to −17 eV. A shell may have gaps between its marks, so its centre is a mean and needn't be a level. Weight in a distant band can pull a mark far out, and the centre too.", "The shares of the highest filled and the lowest empty state are means over any states that are degenerate with them. Those within 0.3 eV can differ, since a flatter band nearby can outweigh that state.", "The rest of the states lies in shells that aren't named, such as most elements' outer s, or in no orbital, as between the atoms. Most metals' empty p shells aren't projected on, so their neighbours' counts and shares take in part of that weight.", "The empty d shell of Cs isn't projected on, so the other atoms' shares take in part of that weight.", "These states are calculated without spin–orbit coupling, which would split Cs 5p.", "The remaining notes are on the crystal's structure and ground state.", "The gap of a halide in r²SCAN+rVV10 is typically 25 to 35% too narrow, by our tests."], "values": {"filled_shells": {"Cs 5p": {"electrons_per_atom": 6.0, "centre_eV": -6.17, "lower_mark_eV": -6.4, "upper_mark_eV": -5.9}, "Cl 3p": {"electrons_per_atom": 5.4, "centre_eV": -1.43, "lower_mark_eV": -4.2, "upper_mark_eV": -0.3}}, "shares_within_0.3_eV_of_the_valence_band_top_percent": {"Cl 3p": 96, "the rest": 4}, "shares_within_0.3_eV_of_the_conduction_band_bottom_percent": {"Cl 3p": 95, "the rest": 5}, "shares_of_the_highest_filled_state_percent": {"Cl 3p": 96, "the rest": 4}, "shares_of_the_lowest_empty_state_percent": {"Cl 3p": 90, "the rest": 10}}, "structure": {"cell": {"a": 4.676, "c": 20.34}, "sites": [["Cs", "4e", 0, 0, 0.1449], ["Cl", "4e", 0, 0, 0.3125], ["Cl", "4e", 0, 0, 0.4461]], "relaxed_in": "r²SCAN+rVV10", "starting_structure": "a calculated one from the Open Quantum Materials Database"}, "ground_state": {"method": "r²SCAN+rVV10", "program": "our DFT code", "energy_above_hull_meV_per_atom": 28, "magnetic_order": "none"}, "notes_on_the_results": {"notes": ["The highest energy at which Cs 5p holds most of the states is −5.95 eV, and the next band begins 0.95 eV above that.", "The remaining notes are on the crystal's structure and ground state.", "The crystal's relaxation began in space group C2/m with 6 atoms in the primitive cell, and ended within 0.03 Å of the higher symmetry of space group I4/mmm."]}, "run_times": {"this_property": ["Our DFT code, r²SCAN+rVV10 single point with density of states (6 atoms, 6×6×6 k-mesh, 12×12×12 k-mesh for the density of states): 26 s on 16 vCPUs (AMD EPYC)."]}}